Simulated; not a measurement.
{"formula": "Ba2SrGa2As4", "space_group": "C2/m", "property": "Seebeck coefficient against doping and temperature", "of": {"carriers": "electrons"}, "method": {"name": "Boltzmann equation at a constant relaxation time, on HSE06's bands with spin–orbit coupling, as our own script fitted them to its levels and r²SCAN's", "program": "The DFT code and BoltzTraP2 26.3.1", "known_error": "In our tests on 16 doped crystals with gaps under 1 eV in r²SCAN, it missed 66 measured coefficients by 20 μV/K in the median, and nine in ten by under 70."}, "notes": ["BoltzTraP2 interpolated the bands from 435 k-points that symmetry leaves distinct, and misses further points near the edges by about 1 meV.", "The undoped values hang on the gap, and the coefficient above all on the assumption that electrons and holes have the same relaxation time. At 300 K they hold only for a perfect crystal, since a real one's defects can outnumber so few carriers.", "Each mass is that of one parabolic band with as many electrons and the same conductivity or Seebeck coefficient. Those are of the electrons alone, and count the undoped crystal's own among them.", "While one sign of carrier conducts, the coefficient depends on how the relaxation time changes with energy, and not on its length. The second set of values has scattering in proportion to the density of states, which in doped crystals missed measurements by more, nearly always falling short, and sometimes had the wrong sign.", "The highest power factor is sought among the dopings of 10¹⁷ to 10²¹ per cm³ that give the coefficient the carriers' own sign, and leave the Fermi level within 0.5 eV of the gap.", "Doping only moves the Fermi level in the static crystal's bands, which is crude at 10²¹ per cm³. Phonon drag and polarons are left out, and whether the crystal can be so doped or so heated isn't calculated."], "caution": "Some of these results are doubtful; see the notes after them.", "values": {"net_doping_per_cm3": [1e+18, 1e+19, 1e+20, 1e+21], "seebeck_coefficient_microvolt_per_K": {"300 K": [-462, -270, -109, -11], "600 K": [-338, -356, -175, -23], "900 K": [-144, -261, -211, -35]}, "seebeck_coefficient_with_scattering_by_density_of_states_microvolt_per_K": {"300 K": [-391, -204, -68, -26], "600 K": [-349, -301, -134, -41], "900 K": [-214, -272, -182, -49]}, "seebeck_coefficient_by_axis_microvolt_per_K": {"best conducting": {"300 K": [-466, -273, -114, -13], "600 K": [-472, -365, -181, -26], "900 K": [-313, -342, -218, -37]}, "second": {"300 K": [-435, -241, -75, 27], "600 K": [166, -287, -139, 39], "900 K": [308, 161, -163, 27]}, "third": {"300 K": [-467, -273, -101, 22], "600 K": [-141, -324, -136, 27], "900 K": [39, -122, -140, 9]}}, "conductivity_over_relaxation_time_1e18_per_ohm_m_s": {"300 K": [0.096, 0.95, 8.7, 59], "600 K": [0.16, 0.87, 8.1, 58], "900 K": [0.92, 1.3, 7.6, 56]}, "conductivity_over_relaxation_time_by_axis_1e18_per_ohm_m_s": {"best conducting": {"300 K": [0.23, 2.3, 22, 170], "600 K": [0.35, 2.2, 21, 170], "900 K": [1.9, 3.0, 20, 160]}, "second": {"300 K": [0.034, 0.33, 2.3, 3.7], "600 K": [0.078, 0.23, 1.8, 3.8], "900 K": [0.61, 0.48, 1.5, 3.8]}, "third": {"300 K": [0.019, 0.19, 1.8, 2.6], "600 K": [0.041, 0.17, 1.4, 2.6], "900 K": [0.25, 0.28, 1.2, 2.7]}}, "undoped_seebeck_coefficient_microvolt_per_K": {"300 K": -287, "600 K": -162, "900 K": -124}, "undoped_seebeck_coefficient_with_scattering_by_density_of_states_microvolt_per_K": {"300 K": -433, "600 K": -238, "900 K": -202}, "undoped_seebeck_coefficient_by_axis_microvolt_per_K": {"best conducting": {"300 K": -755, "600 K": -427, "900 K": -305}, "second": {"300 K": 478, "600 K": 368, "900 K": 319}, "third": {"300 K": 186, "600 K": 91, "900 K": 60}}, "undoped_conductivity_over_relaxation_time_1e18_per_ohm_m_s": {"300 K": 0.00059, "600 K": 0.12, "900 K": 0.9}, "undoped_conductivity_over_relaxation_time_by_axis_1e18_per_ohm_m_s": {"best conducting": {"300 K": 0.0011, "600 K": 0.23, "900 K": 1.8}, "second": {"300 K": 0.00052, "600 K": 0.096, "900 K": 0.63}, "third": {"300 K": 0.0002, "600 K": 0.038, "900 K": 0.25}}, "undoped_carriers_of_each_sign_per_cm3": {"300 K": 4000000000000000.0, "600 K": 9.2e+17, "900 K": 7.6e+18}, "fermi_level_above_the_conduction_band_bottom_eV": {"300 K": [-0.07, 0.0, 0.09, 0.41], "600 K": [-0.18, -0.08, 0.06, 0.42], "900 K": [-0.19, -0.15, 0.02, 0.42]}, "conductivity_mass_in_electron_masses": {"300 K": [0.29, 0.3, 0.32, 0.48], "600 K": [0.33, 0.33, 0.35, 0.49], "900 K": [0.36, 0.36, 0.37, 0.51]}, "seebeck_mass_in_electron_masses": {"300 K": [0.79, 0.8, 0.86, 0.37], "600 K": [0.82, 0.83, 0.83, 0.39], "900 K": [0.79, 0.79, 0.77, 0.39]}, "highest_power_factor_over_relaxation_time_1e10_W_per_m_K2_s": {"300 K": 11, "600 K": 25, "900 K": 37}, "doping_at_that_power_factor_per_cm3": {"300 K": 8e+19, "600 K": 1e+20, "900 K": 2e+20}, "seebeck_coefficient_at_that_power_factor_microvolt_per_K": {"300 K": -125, "600 K": -156, "900 K": -167}, "gap_of_these_bands_eV": 0.44}, "structure": {"cell": {"a": 16.206, "b": 4.212, "c": 7.814, "beta": 110.04}, "sites": [["Ba", "4i", 0.1275, 0, 0.5511], ["Sr", "2a", 0, 0, 0], ["Ga", "4i", 0.3325, 0, 0.0261], ["As", "4i", 0.2122, 0, 0.1787], ["As", "4i", 0.4736, 0, 0.2663]], "relaxed_in": "r²SCAN+rVV10", "starting_structure": "a calculated one from the Alexandria database"}, "ground_state": {"method": "r²SCAN+rVV10", "program": "dft", "energy_above_hull_meV_per_atom": 20, "magnetic_order": "none"}, "notes_on_the_results": {"notes": ["The bands are r²SCAN's, corrected by a fit to HSE06's own levels at 37 k-points. Near the edges the fit misses a point that is left out of it by about 2 meV, on average.", "The bands have a gap of 0.44 eV, against a gap of 0.17 eV in r²SCAN with spin–orbit coupling. HSE06 was made self-consistent on a thin k-mesh, which can widen a narrow gap by about 0.05 eV.", "Within 0.3 eV of their bottom, the conduction bands have minima at the zone-boundary point k = (1, 0, 0) (one valley) and at the zone-boundary point k = (1, 0, −0.5) (one valley, 0.01 eV higher). Here k is in the reciprocal axes of the conventional cell. Valleys with a barrier of under 15 meV between them count as one.", "The undoped crystal's own electrons and holes change the coefficient by 10 μV/K or more up to 10¹⁸ per cm³ at 600 K and up to 10¹⁹ at 900 K, and the second set's often at heavier doping and lower temperature too. Those values hang on the gap, and on giving electrons and holes the same relaxation time.", "The values without an axis are for grains of all orientations side by side. In so low a symmetry the axes are the conductivity's principal ones, which are found anew at each doping and temperature. It can conduct under 5% as well along the second and along the third as it does at best, so the coefficient there is of little use, and a few carriers of the other sign can set it.", "The remaining notes are on the crystal's structure and ground state.", "In r²SCAN+rVV10, a gap as narrow as this crystal's is often half the real one, or less."]}, "run_times": {"this_property": ["r²SCAN single point, 2 runs (9 atoms): 9 s (36 k-points) and 16 s (160 k-points) on 4 vCPUs (AMD EPYC).", "r²SCAN single point with band energies (9 atoms, 96 k-points, bands at 138 k-points): 13 s on 16 vCPUs (AMD EPYC).", "r²SCAN single point with band energies (9 atoms, 96 k-points, bands at 31 k-points): 15 s on 4 vCPUs (AMD EPYC).", "r²SCAN+SOC single point with band energies, 10 runs (9 atoms, 80 k-points): from 13 s (bands at 7 k-points) to 51 s (bands at 84 k-points) on 16 vCPUs, summing to 4.5 min.", "Gaussian-process model of a hybrid's correction to the bands, 3 runs: 1 to 2 s each on 4 vCPUs (AMD EPYC), summing to 5 s.", "HSE06+SOC single point with band energies, 2 runs (9 atoms, 16 k-points, light settings): 59 s (bands at 12 k-points) and 2.4 min (bands at 18 k-points) on 16 vCPUs.", "BoltzTraP2, band interpolation and Boltzmann transport (9 atoms, 7 bands, 435 irreducible k-points): 23 s on 4 vCPUs (AMD EPYC).", "BoltzTraP2, band interpolation and search for valleys (9 atoms, 7 bands, 435 irreducible k-points): 16 s on 4 vCPUs (AMD EPYC).", "Together these used 2.3 vCPU-hours."]}}